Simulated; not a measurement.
{"formula": "Y2Co5B2", "space_group": "Cmcm", "property": "orbital make-up of the electronic states", "method": {"name": "r²SCAN, with Löwdin's projections of the states", "program": "our DFT code", "known_error": "In our tests on 61 crystals, our DFT code and VASP agreed within 0.05 eV on a centre and 1 point on a share nine times in ten, but another choice of orbitals often changes a share by 10 to 60% of itself, and typically moves a centre by 0.1 eV, or by 0.3 for an early metal's d and 0.7 for a metal's p."}, "notes": ["Our DFT code projects the states on free atoms' orbitals, made orthogonal by Löwdin's method, and our own script averages over energy, so counts and shares are approximate.", "A shell's centre is the mean energy of the middle 80% of its filled states, over all its element's atoms, and its marks are the means around their 10% and 90% points. Its count includes its share of the bonds, so a formally empty shell has one too.", "Energies are from the Fermi level, and states are counted down to −12 eV, or −17 for Y 4d and B 2p. A shell may have gaps between its marks, so its centre is a mean and needn't be a level. Weight in a distant band can pull a mark far out, and the centre too.", "Densities of states are of both spins, and are converged to about 5%, except beside narrow peaks and in dips. Those at the Fermi level are averaged over about 0.1 eV, so beside a steep edge they take in its tail.", "The rest of the states lies in shells that aren't named, such as most elements' outer s, or in no orbital, as between the atoms. Most metals' empty p shells aren't projected on, so their neighbours' counts and shares take in part of that weight.", "The d shell of Y is wide enough to take in part of the neighbours' states, so its weight in the filled states and at the Fermi level can be too high.", "The remaining notes are on the crystal's structure and ground state.", "r²SCAN puts the magnetic metals Cr, Fe and Co too low in energy beside many of their compounds, so one that has been made can seem unstable, most of all where that element is among its competing phases.", "r²SCAN can give a metal moments that are too large, or that the real one lacks, and can choose the wrong order."], "caution": "The crystal's structure or ground state is in some doubt; see the notes after the results.", "structure": {"cell": {"a": 5.028, "b": 8.897, "c": 19.811}, "sites": [["Y", "8f", 0, 0.3173, 0.1759], ["Y", "8f", 0, 0.3329, 0.0226], ["Co", "4a", 0, 0, 0], ["Co", "4c", 0, 0.8181, 0.25], ["Co", "8f", 0, 0.177, 0.6077], ["Co", "8g", 0.2495, 0.5694, 0.25], ["Co", "16h", 0.2469, 0.0691, 0.1042], ["B", "8f", 0, 0.0147, 0.6775], ["B", "8f", 0, 0.3468, 0.6753]], "relaxed_in": "r²SCAN", "starting_structure": "a guess, made by putting other elements into another crystal's structure, and relaxing or resizing it with learned potentials"}, "values": {"filled_shells": {"Y 4d": {"electrons_per_atom": 2.3, "centre_eV": -2.35, "lower_mark_eV": -5.6, "upper_mark_eV": -0.6}, "Co 3d": {"electrons_per_atom": 7.8, "centre_eV": -1.99, "lower_mark_eV": -3.9, "upper_mark_eV": -0.6}, "B 2p": {"electrons_per_atom": 2.7, "centre_eV": -3.89, "lower_mark_eV": -6.2, "upper_mark_eV": -1.4}}, "states_at_the_fermi_level_per_eV_per_atom": 0.57, "mean_states_per_eV_per_atom_in_ranges_from_the_fermi_level": {"−1.5 to 0 eV": 1.32, "−0.3 to 0 eV": 0.7, "0 to 0.3 eV": 0.41, "0 to 1.5 eV": 0.57}, "shares_at_the_fermi_level_percent": {"Co 3d": 72, "Y 4d": 13, "B 2p": 6, "the rest": 10}, "states_at_the_fermi_level_per_eV_per_atom_of_its_element": {"Y 4d": 0.33, "Co 3d": 0.74, "B 2p": 0.16}}, "ground_state": {"method": "r²SCAN", "program": "our DFT code", "energy_above_hull_meV_per_atom": 71, "magnetic_order": "ferrimagnetic", "kind_of_order_is_decided_in_this_method": false}, "notes_on_the_results": {"notes": ["Within 1.5 eV of the Fermi level the density of states, per eV and atom and averaged over about 0.1 eV, is highest (1.71) at −1.20 eV. Within 1.5 eV of the Fermi level it is lowest (0.34) at +0.40 eV.", "The remaining notes are on the crystal's structure and ground state.", "The crystal's relaxation began in space group P6_3/mmc with 36 atoms in the primitive cell, and didn't keep that symmetry.", "The magnetic order is undecided, since the lowest states are too close to rank with confidence.", "Against the structure on which the magnetic orders were first compared, the lowest one's relaxation strains the crystal by up to 1.3% and shifts atoms by up to 0.14 Å."]}, "run_times": {"this_property": ["Our DFT code, r²SCAN single point with density of states (36 atoms, 192 k-points, 900-point k-mesh for the density of states, spin-polarised): 17 min on 16 vCPUs (Intel Xeon)."]}}